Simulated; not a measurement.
{"formula": "Mg2Rh3Sb", "space_group": "P-3m1", "property": "orbital make-up of the electronic states", "method": {"name": "r²SCAN, with Löwdin's projections of the states", "program": "our DFT code", "known_error": "In our tests on 61 crystals, our DFT code and VASP agreed within 0.05 eV on a centre and 1 point on a share nine times in ten, but another choice of orbitals often changes a share by 10 to 60% of itself, and typically moves a centre by 0.1 eV, or by 0.3 for an early metal's d and 0.7 for a metal's p."}, "notes": ["Our DFT code projects the states on free atoms' orbitals, made orthogonal by Löwdin's method, and our own script averages over energy, so counts and shares are approximate.", "A shell's centre is the mean energy of the middle 80% of its filled states, over all its element's atoms, and its marks are the means around their 10% and 90% points. Its count includes its share of the bonds, so a formally empty shell has one too.", "Energies are from the Fermi level, and states are counted down to −12 eV, or −17 for Sb 5s and Sb 5p. A shell may have gaps between its marks, so its centre is a mean and needn't be a level. Weight in a distant band can pull a mark far out, and the centre too.", "Densities of states are of both spins, and are converged to about 5%, except beside narrow peaks and in dips. Those at the Fermi level are averaged over about 0.1 eV, so beside a steep edge they take in its tail.", "The rest of the states lies in shells that aren't named, such as most elements' outer s, or in no orbital, as between the atoms. Most metals' empty p shells aren't projected on, so their neighbours' counts and shares take in part of that weight.", "These states are calculated without spin–orbit coupling, which would split Sb 5p."], "structure": {"cell": {"a": 4.424, "c": 5.396}, "sites": [["Mg", "2d", "1/3", "2/3", 0.1518], ["Rh", "1a", 0, 0, 0], ["Rh", "2d", "1/3", "2/3", 0.6573], ["Sb", "1b", 0, 0, 0.5]], "relaxed_in": "r²SCAN", "starting_structure": "a calculated one from the Open Quantum Materials Database"}, "values": {"filled_shells": {"Rh 4d": {"electrons_per_atom": 8.7, "centre_eV": -2.88, "lower_mark_eV": -4.9, "upper_mark_eV": -1.5}, "Sb 5s": {"electrons_per_atom": 1.5, "centre_eV": -11.24, "lower_mark_eV": -12.0, "upper_mark_eV": -6.4}, "Sb 5p": {"electrons_per_atom": 3.4, "centre_eV": -5.25, "lower_mark_eV": -6.9, "upper_mark_eV": -1.9}}, "states_at_the_fermi_level_per_eV_per_atom": 0.35, "mean_states_per_eV_per_atom_in_ranges_from_the_fermi_level": {"−1.5 to 0 eV": 0.3, "−0.3 to 0 eV": 0.23, "0 to 0.3 eV": 0.63, "0 to 1.5 eV": 0.43}, "shares_at_the_fermi_level_percent": {"Rh 4d": 68, "Sb 5p": 17, "Sb 5s": 1, "the rest": 14}, "states_at_the_fermi_level_per_eV_per_atom_of_its_element": {"Rh 4d": 0.47, "Sb 5s": 0.027, "Sb 5p": 0.36}}, "ground_state": {"method": "r²SCAN", "program": "our DFT code", "energy_above_hull_meV_per_atom": 0, "magnetic_order": "none"}, "notes_on_the_results": {"notes": ["Within 1.5 eV of the Fermi level the density of states, per eV and atom and averaged over about 0.1 eV, is highest (0.86) at the lower end of that range. Within 1.5 eV of the Fermi level it is lowest (0.18) at −0.35 eV."]}, "run_times": {"this_property": ["Our DFT code, r²SCAN single point with density of states (6 atoms, 567 k-points, 3,468-point k-mesh for the density of states): 30 s on 4 vCPUs (AMD EPYC)."]}}